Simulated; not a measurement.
{"formula": "K4Ba3PaO8", "space_group": "C2/m", "property": "refractive index and optical absorption", "method": {"name": "r²SCAN by independent particles, moved to HSE06's gap, without excitons, local fields, phonons or spin–orbit coupling", "program": "dft", "known_error": "In our test on PbTe, whose gap spin–orbit coupling nearly closes, this method falsely made it a solar cell of 28% efficiency."}, "notes": ["Spin–orbit coupling, which is left out, may change the gap and this spectrum.", "The onsets share the error of HSE06's gap. We have no test on such magnets, and in our tests on 44 magnetic insulators of 3d metals HSE06 missed the measured gap by 0.7 eV on average.", "Coordinates of k are in the reciprocal axes of the conventional cell.", "The remaining notes are on the crystal's structure and ground state.", "Few compounds of Pa have been made, so a missing competing phase is likelier than usual.", "The ground state's two gaps alone don't show whether spin–orbit coupling has inverted the bands.", "Where the moments lie on non-metals, the gap in r²SCAN can be far narrower than a hybrid functional's.", "With spin–orbit coupling a gap in r²SCAN is usually too narrow, unless the bands are inverted, so it needn't be nearer the real one than the gap without.", "r²SCAN can choose the wrong magnetic order, or give one to a crystal that really has none."], "caution": "Some of these results are doubtful; see the notes after them.", "values": {"refractive_index_at_long_wavelengths": 2.08, "electronic_permittivity": 4.47, "refractive_index_at_589_nm": 2.0, "refractive_index_at_589_nm_by_polarisation": {"nearly perpendicular to the bc plane": 2.41, "along b": 1.79, "at 5° from c": 1.81}, "birefringence_at_long_wavelengths": 0.79, "birefringence_at_589_nm": 0.618, "abbe_number": null, "onset_of_direct_absorption_at_1_per_μm_eV": 1.3, "onset_above_band_gap_eV": 0.05, "onset_of_direct_absorption_at_10_per_μm_eV": 1.79, "direct_absorption_at_589_nm_per_μm": 27, "efficiency_of_an_ideal_solar_cell_0.5_μm_thick_by_direct_absorption_percent": 28.4}, "structure": {"cell": {"a": 13.083, "b": 7.758, "c": 7.663, "beta": 125.65}, "sites": [["K", "2a", 0, 0, 0], ["K", "2b", 0, 0.5, 0], ["K", "4f", 0.25, 0.25, 0.5], ["Ba", "2c", 0, 0, 0.5], ["Ba", "4e", 0.25, 0.25, 0], ["Pa", "2d", 0, 0.5, 0.5], ["O", "4i", 0.2293, 0, 0.7407], ["O", "4i", 0.2909, 0, 0.2773], ["O", "8j", 0.0051, 0.2923, 0.7059]], "relaxed_in": "r²SCAN", "starting_structure": "a calculated one from the Alexandria database"}, "ground_state": {"method": "r²SCAN", "program": "dft", "energy_above_hull_meV_per_atom": 69, "magnetic_order": "ferromagnetic", "kind_of_order_is_decided_in_this_method": false}, "notes_on_the_results": {"notes": ["Spin–orbit coupling takes much of r²SCAN's gap, so this spectrum, which lacks it, may be far from the real one.", "Every transition is moved up by 0.74 eV, which makes the least direct gap 1.25 eV, as in HSE06. That is also its band gap. The calculated cell is nearly 2 copies of a smaller one, whose bands it folds together, so the least direct gap here may be an indirect gap of that smaller cell.", "The transition across r²SCAN's least direct gap, at a point near k = (0.48, 0.1, 0.1) in this cell's folded zone, is forbidden or nearly so: its Kane energy 2|p|²/m is under 0.01 eV. No transition at that point up to 3.0 eV higher has a mean Kane energy of 1 eV.", "Some polarisation reaches 1 per μm at 1.27 eV, and at 1.87 eV all of them do, a spread of 0.60 eV. The first polarisation lies at 52° from c and the last at 7° from c, 59° apart. In between, the strongest absorption falls back to 1.5 per μm, at 1.60 eV.", "Up to 8 eV, the mean ε₂, smoothed by 0.1 eV, has peaks of 7.2 at 2.0 eV and 2.2 at 5.4 eV.", "Light of 589 nm lies above the direct gap, so the index there is the real part of a complex one, which we haven't tested and which can change fast with the wavelength. The mean index doesn't rise from 656 nm to 486, where it is 2.72 and 1.25, so it has no Abbe number.", "The mean indices, the absorption, its onsets and the efficiency are from n and k averaged over the three principal polarisations, whose permittivities are the eigenvalues of the complex tensor. The electronic permittivity is the mean of those eigenvalues in the static limit, and so needn't be the mean index squared. At 589 nm the three polarisations have indices of 1.79, 1.79 and 2.42, and coefficients 4πk/λ of 1.1, 0.67 and 78 per μm. The principal polarisations aren't all linear here, so their indices differ from those of linear ones, which give the birefringence. The onsets that are given for single polarisations are for linear ones, which needn't be these. Where the polarisations differ much, a real film or powder can be far from their mean, depending on its grains' size and orientation. Strong transitions at lower photon energies push at least one polarisation's ε₁ near or below zero there. Local fields and those transitions' lifetimes would move and weaken that resonance, so the values at this wavelength are only rough.", "Sunlight (AM1.5G) offers 37.5 mA/cm² above the band gap of 1.25 eV, of which a film 500 nm thick on a mirror, with no reflection at its front, absorbs 32.4. With only the radiative loss of a perfect absorber with that gap, a film's efficiency would be 28.4%. That is as uncertain as the absorption near the edge.", "The shift exceeds the gap that it corrects, so the strength of the absorption near the edge is uncertain. Where that absorption is strong, the index is uncertain too, even at long wavelengths. In a magnet one shift for all transitions is crude, and those within an ion's own shell, which colour many such crystals, are missing. With Pa, spin–orbit coupling could lower the edge by anything from almost nothing to about 1.2 eV, and no value from this spectrum is corrected for that. If p, d or f levels of Pa form a band edge, spin–orbit coupling mixes them, which can brighten a weak or forbidden transition, though not one that parity forbids, and can shrink the spread between polarisations. r²SCAN misplaces the f levels of Pa, so the transitions from or to them are unreliable.", "The remaining notes are on the crystal's structure and ground state.", "The crystal's relaxation began in space group R-3m with 16 atoms in the primitive cell, and didn't keep that symmetry.", "The magnetic order is undecided, since the lowest states are too close to rank with confidence.", "The gap depends on the order: in r²SCAN and on the same k-points, another state, with opposed spins and no net moment, has a gap that is 0.07 eV wider."]}, "run_times": {"this_property": ["HSE06 single point with band energies (16 atoms, 3×3×3 k-mesh, bands at 8 k-points, spin-polarised): 5.0 min on 16 vCPUs (Intel Xeon).", "r²SCAN single point with independent-particle optics, 2 runs (16 atoms, 5×5×5 k-mesh, spin-polarised): 70 s (1 k-point for the optics, 50 empty bands) and 21 min (89 empty bands, k·p interpolation between the k-points) on 16 vCPUs (Intel Xeon).", "Together these used 7.4 vCPU-hours."]}}